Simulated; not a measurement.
{"formula": "La2YMgO", "space_group": "P4/mmm", "property": "electric field gradients and quadrupole couplings", "method": {"name": "r²SCAN+rVV10", "program": "dft", "known_error": "In our tests on 74 crystals, 83 quadrupole couplings of various elements lay typically 10% from the measured ones, and within 25% four times in five, though small ones can be far off."}, "notes": ["The gradients are for atoms at rest. Vzz is the tensor's principal value of largest size. A coupling is the size of eQVzz/h, for the isotope's tabulated quadrupole moment Q (Stone, IAEA, INDC(NDS)-0833, 2021)."], "caution": "Some of these results are doubtful; see the notes after them.", "values": {"sites": {"La": {"Vzz_1e21_V_per_m2": -8.09, "asymmetry": 0.4, "Vzz_axis": "at right angles to c (towards a neighbouring O)", "isotope": "139La", "quadrupole_coupling_size_MHz": 40.3, "highest_NQR_line_MHz": 8.5}, "Y": {"Vzz_1e21_V_per_m2": -10.8, "asymmetry": 0.0}, "Mg": {"Vzz_1e21_V_per_m2": 0.4, "asymmetry": 0.0, "isotope": "25Mg", "quadrupole_coupling_size_MHz": 1.94, "highest_NQR_line_MHz": 0.582}, "O": {"Vzz_1e21_V_per_m2": -0.41, "asymmetry": 0.0, "isotope": "17O", "quadrupole_coupling_size_MHz": 0.255, "highest_NQR_line_MHz": 0.077}}}, "structure": {"cell": {"a": 5.172, "c": 4.721}, "sites": [["La", "2e", 0, 0.5, 0.5], ["Y", "1a", 0, 0, 0], ["Mg", "1c", 0.5, 0.5, 0], ["O", "1b", 0, 0, 0.5]], "relaxed_in": "r²SCAN+rVV10", "starting_structure": "a calculated one from the Alexandria database"}, "ground_state": {"method": "r²SCAN+rVV10", "program": "dft", "energy_above_hull_meV_per_atom": 38, "magnetic_order": "none"}, "notes_on_the_results": {"notes": ["At Y, Mg and O, a coarser mesh of k-points may change the gradient by up to a quarter, or by 0.04 × 10²¹ V/m² where it is small."]}, "run_times": {"this_property": ["r²SCAN+rVV10 single point with electric field gradients (5 atoms, 2,904 k-points): 10 s on 16 vCPUs (AMD EPYC).", "r²SCAN+rVV10 single point with electric field gradients (5 atoms, 1,458 k-points): 17 s on 4 vCPUs (AMD EPYC).", "Together these used 3.8 vCPU-minutes."]}}